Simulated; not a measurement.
{"material": "amorphous Al₀.₈Ca₀.₂O₁.₄ on monolayer WSe₂", "family": "amorphous insulators on monolayer channels", "design": {"channel": "WSe2", "host": "Al", "guest": "Ca", "share": 0.2, "nitrogen": 0}, "what": "one cell of amorphous Al₀.₈Ca₀.₂O₁.₄", "formula": "Al40Ca10O70", "method": "Quenched from the melt with the learned potential PET-MAD, which also gave the vibrations, and relaxed with its cell in r²SCAN (our DFT code). The gap with vibrations is from one snapshot, so its difference from the gap at rest is noisy. A gap is at Γ. It passes over one filled level for every 20 anions, and up to as many empty ones that are spread over fewer than ten atoms. Our DFT code is version 0.2.0, and VASP is version 6.6.1, in our patched build r10. PET-MAD gives forces in two ways, as the gradient of its energy and by a quicker direct prediction, which needn't agree with it. This cell was quenched with the gradient, and the glasses in the method's own check against measurements with the direct forces. The optical permittivity is from r²SCAN in VASP.", "check_against_measurements": {"summary": "This method failed its check, against 20 barriers for holes by photoemission on MoS₂ and WS₂ of one or more layers. A change of insulator was 1.31 eV off (root mean square), where 0.5 was allowed and predicting no change gives 1.28. The values were 1.0 eV off, and the worst, one each of TiO₂ and ZnO, 2.5 eV. Three changes of channel on silica were 0.95 eV off, against 0.57. Six conduction edges by internal photoemission were from 0.4 eV too low to 1.4 eV too high. These figures are from before hydrogen was tethered to the anions in the melt. The channel's gap, which the barrier for electrons subtracts, is unchecked, as are the density, the permittivity and the bonds.", "properties": {}}, "caveats": ["By our own rule, a cell is partly crystallised if its cations' strongest Bragg peak is over half a perfect crystal's. Glassy ones have 0.15 to 0.4 of it, and some lie between.", "The hybrid's gaps of these glasses can miss those of real films by about 2 eV either way. Silica's is 9.9 eV against a measured 8.9 (Afanas'ev and Stesmans, 2000)."], "quench_ps": 14.1, "partly_crystallised": false, "density_g_cm3": 3.045, "optical_permittivity_zz": 2.8, "gap_ev": {"r2scan": 4.369, "hse06": 5.413, "dielectric_dependent_pbe0": 7.21, "dielectric_dependent_pbe0_with_vibrations": 6.988}, "cations": {"Al": {"anions_around": 4.45, "median_bond_angstrom": 1.794}, "Ca": {"anions_around": 6.6, "median_bond_angstrom": 2.437}}, "largest_force_left_ev_angstrom": 0.034, "structure_from_learned_potential": {"lattice_angstrom": [[11.344, 0.0, 0.0], [0.0, 11.344, 0.0], [0.0, 0.0, 11.344]], "sites_fractional": [["Al", 0.7721, 0.8936, 0.2764], ["O", 0.1598, 0.308, 0.0192], ["Al", 0.577, 0.5648, 0.1944], ["O", 0.4994, 0.8783, 0.0126], ["O", 0.4032, 0.5247, 0.5426], ["O", 0.3618, 0.9653, 0.6119], ["O", 0.9669, 0.8516, 0.0045], ["Al", 0.7585, 0.0852, 0.4814], ["O", 0.1257, 0.3055, 0.5292], ["Al", 0.6886, 0.7096, 0.472], ["O", 0.1914, 0.8429, 0.8845], ["Ca", 0.4497, 0.3578, 0.3792], ["O", 0.3186, 0.1964, 0.3972], ["O", 0.4422, 0.9654, 0.2548], ["Al", 0.133, 0.0284, 0.2686], ["O", 0.6329, 0.2237, 0.7696], ["O", 0.3666, 0.3627, 0.142], ["O", 0.9935, 0.6508, 0.5968], ["O", 0.8597, 0.089, 0.0069], ["O", 0.2572, 0.1505, 0.8047], ["O", 0.0593, 0.0217, 0.903], ["O", 0.2553, 0.1274, 0.1874], ["O", 0.8276, 0.3209, 0.8676], ["O", 0.0001, 0.0548, 0.1848], ["O", 0.5898, 0.1777, 0.0572], ["Al", 0.8386, 0.7655, 0.0272], ["Al", 0.0618, 0.4411, 0.5621], ["O", 0.1747, 0.5248, 0.6248], ["Al", 0.1755, 0.2502, 0.3971], ["Al", 0.1141, 0.1024, 0.7851], ["Al", 0.212, 0.9306, 0.565], ["Ca", 0.794, 0.4156, 0.4702], ["Al", 0.8992, 0.1625, 0.2878], ["O", 0.0676, 0.1426, 0.3654], ["Ca", 0.2928, 0.9297, 0.0359], ["O", 0.1812, 0.8946, 0.1966], ["Al", 0.4176, 0.6397, 0.4277], ["Al", 0.2392, 0.6978, 0.9083], ["O", 0.8185, 0.0314, 0.6151], ["O", 0.2059, 0.7842, 0.6008], ["O", 0.33, 0.7223, 0.031], ["Al", 0.3858, 0.1111, 0.2813], ["Al", 0.5679, 0.2115, 0.6219], ["O", 0.5174, 0.1894, 0.2978], ["Al", 0.4937, 0.3829, 0.0458], ["O", 0.1963, 0.9457, 0.4094], ["O", 0.9692, 0.5417, 0.19], ["O", 0.0552, 0.7375, 0.353], ["Al", 0.6136, 0.8953, 0.8943], ["O", 0.6154, 0.4251, 0.9384], ["Al", 0.1879, 0.8063, 0.3276], ["O", 0.0497, 0.6918, 0.8142], ["O", 0.8296, 0.014, 0.3569], ["O", 0.6276, 0.8888, 0.7387], ["Al", 0.1315, 0.672, 0.6704], ["Al", 0.9486, 0.3471, 0.7778], ["Al", 0.5441, 0.8831, 0.1667], ["Al", 0.7738, 0.8927, 0.6771], ["Al", 0.98, 0.0062, 0.0401], ["Al", 0.0171, 0.591, 0.9296], ["O", 0.8344, 0.2159, 0.444], ["O", 0.8313, 0.6468, 0.3947], ["Al", 0.8544, 0.6365, 0.2402], ["Al", 0.3181, 0.5132, 0.6895], ["Al", 0.9782, 0.6516, 0.4467], ["O", 0.0256, 0.4489, 0.8637], ["O", 0.7608, 0.1775, 0.1978], ["O", 0.2635, 0.4018, 0.8011], ["O", 0.3013, 0.7011, 0.3435], ["O", 0.6814, 0.9572, 0.1635], ["O", 0.8775, 0.6207, 0.9756], ["O", 0.4453, 0.2754, 0.924], ["O", 0.4202, 0.2117, 0.6739], ["O", 0.9251, 0.3165, 0.248], ["O", 0.6815, 0.4988, 0.7387], ["O", 0.4749, 0.5472, 0.3128], ["O", 0.927, 0.4109, 0.6391], ["O", 0.5035, 0.7431, 0.5076], ["Ca", 0.8304, 0.1032, 0.8173], ["Al", 0.3513, 0.2772, 0.8036], ["O", 0.6671, 0.0392, 0.9211], ["Ca", 0.3073, 0.5766, 0.1746], ["Al", 0.1678, 0.4202, 0.9216], ["Al", 0.6192, 0.2346, 0.1983], ["O", 0.4547, 0.0357, 0.844], ["O", 0.5213, 0.6855, 0.8666], ["Ca", 0.4388, 0.7859, 0.6957], ["Ca", 0.9943, 0.1463, 0.5559], ["O", 0.4668, 0.4767, 0.7399], ["O", 0.0081, 0.491, 0.4226], ["O", 0.5986, 0.3844, 0.1727], ["O", 0.6529, 0.5612, 0.5072], ["O", 0.7646, 0.7664, 0.5929], ["O", 0.1675, 0.3584, 0.2749], ["O", 0.2882, 0.6471, 0.7693], ["O", 0.4827, 0.5473, 0.0601], ["O", 0.1659, 0.5699, 0.9822], ["Al", 0.691, 0.3608, 0.8189], ["Al", 0.5641, 0.5419, 0.8446], ["O", 0.1238, 0.0232, 0.652], ["O", 0.7127, 0.7961, 0.9547], ["Ca", 0.8453, 0.6505, 0.7286], ["O", 0.7302, 0.561, 0.1933], ["Al", 0.7214, 0.079, 0.07], ["O", 0.0056, 0.2071, 0.7541], ["Al", 0.4852, 0.7113, 0.0186], ["Al", 0.3686, 0.0696, 0.7232], ["Al", 0.2362, 0.2822, 0.1465], ["Al", 0.5479, 0.1465, 0.9053], ["O", 0.6681, 0.8314, 0.3714], ["O", 0.609, 0.0968, 0.5261], ["O", 0.5892, 0.3441, 0.5468], ["O", 0.5459, 0.7263, 0.1675], ["O", 0.8965, 0.8743, 0.7746], ["Al", 0.0321, 0.8593, 0.8586], ["Ca", 0.5077, 0.9337, 0.4522], ["O", 0.8397, 0.7816, 0.1864], ["Al", 0.023, 0.4278, 0.2778], ["Al", 0.5582, 0.487, 0.6037], ["Ca", 0.8168, 0.4115, 0.0924]]}, "structure_after_r2scan": {"lattice_angstrom": [[11.728, 0.208, 0.297], [0.208, 11.243, -0.011], [0.297, -0.011, 10.763]], "sites_fractional": [["Al", 0.7591, 0.895, 0.2824], ["O", 0.208, 0.2982, 0.9876], ["Al", 0.5677, 0.588, 0.1869], ["O", 0.487, 0.8904, 0.9939], ["O", 0.398, 0.5232, 0.5281], ["O", 0.354, 0.9745, 0.6043], ["O", 0.003, 0.8029, 0.0177], ["Al", 0.7649, 0.0864, 0.4949], ["O", 0.1171, 0.3225, 0.5372], ["Al", 0.7196, 0.7078, 0.4776], ["O", 0.2082, 0.8509, 0.8674], ["Ca", 0.4499, 0.3603, 0.3602], ["O", 0.3089, 0.2199, 0.3851], ["O", 0.4174, 0.9609, 0.2486], ["Al", 0.1262, 0.048, 0.2716], ["O", 0.6362, 0.2391, 0.7603], ["O", 0.3649, 0.3672, 0.1516], ["O", 0.0071, 0.6263, 0.6052], ["O", 0.8577, 0.9718, 0.0406], ["O", 0.2736, 0.1195, 0.8303], ["O", 0.0573, 0.0088, 0.9242], ["O", 0.2528, 0.1258, 0.1797], ["O", 0.8294, 0.3051, 0.8853], ["O", 0.9961, 0.0819, 0.1875], ["O", 0.5781, 0.1348, 0.0575], ["Al", 0.8376, 0.8026, 0.0116], ["Al", 0.0563, 0.4648, 0.5675], ["O", 0.1876, 0.5222, 0.6167], ["Al", 0.168, 0.2698, 0.3976], ["Al", 0.1287, 0.0935, 0.8055], ["Al", 0.211, 0.9378, 0.5622], ["Ca", 0.7937, 0.4188, 0.4727], ["Al", 0.8821, 0.1683, 0.2795], ["O", 0.0743, 0.1559, 0.3794], ["Ca", 0.2904, 0.9412, 0.0291], ["O", 0.1377, 0.9091, 0.1792], ["Al", 0.3898, 0.652, 0.418], ["Al", 0.2294, 0.6974, 0.9077], ["O", 0.8422, 0.0304, 0.6208], ["O", 0.197, 0.7903, 0.5998], ["O", 0.3251, 0.7284, 0.0256], ["Al", 0.3747, 0.1103, 0.2827], ["Al", 0.5638, 0.2264, 0.6191], ["O", 0.5104, 0.1636, 0.3111], ["Al", 0.4942, 0.3815, 0.0494], ["O", 0.1922, 0.9517, 0.3981], ["O", 0.9671, 0.5515, 0.1568], ["O", 0.0312, 0.7614, 0.3654], ["Al", 0.6174, 0.9073, 0.8635], ["O", 0.6169, 0.4157, 0.9415], ["Al", 0.1626, 0.8123, 0.3232], ["O", 0.0773, 0.684, 0.8299], ["O", 0.819, 0.018, 0.3515], ["O", 0.6703, 0.8645, 0.713], ["Al", 0.1416, 0.666, 0.67], ["Al", 0.9564, 0.3479, 0.807], ["Al", 0.5281, 0.8954, 0.1514], ["Al", 0.814, 0.8824, 0.6688], ["Al", 0.0063, 0.9571, 0.0834], ["Al", 0.0088, 0.6081, 0.9896], ["O", 0.8325, 0.2184, 0.4467], ["O", 0.8281, 0.6284, 0.3788], ["Al", 0.836, 0.6324, 0.2135], ["Al", 0.3246, 0.505, 0.6836], ["Al", 0.9546, 0.6695, 0.4597], ["O", 0.0199, 0.4532, 0.9005], ["O", 0.7597, 0.1719, 0.1692], ["O", 0.2696, 0.4012, 0.7967], ["O", 0.271, 0.6992, 0.3295], ["O", 0.6554, 0.96, 0.1876], ["O", 0.8647, 0.6457, 0.9645], ["O", 0.4517, 0.2682, 0.9335], ["O", 0.4191, 0.2209, 0.6838], ["O", 0.9046, 0.3295, 0.2456], ["O", 0.7049, 0.5019, 0.7507], ["O", 0.4652, 0.5587, 0.3046], ["O", 0.9305, 0.4109, 0.6615], ["O", 0.4518, 0.7608, 0.4996], ["Ca", 0.8775, 0.0746, 0.8409], ["Al", 0.3317, 0.2668, 0.8455], ["O", 0.6954, 0.0489, 0.8959], ["Ca", 0.3034, 0.5746, 0.1655], ["Al", 0.1668, 0.4321, 0.919], ["Al", 0.6091, 0.2014, 0.1969], ["O", 0.4999, 0.0294, 0.8094], ["O", 0.529, 0.6917, 0.8527], ["Ca", 0.4056, 0.7851, 0.6964], ["Ca", 0.9963, 0.1698, 0.5708], ["O", 0.4778, 0.4875, 0.7325], ["O", 0.9997, 0.4979, 0.4155], ["O", 0.5879, 0.3547, 0.1774], ["O", 0.649, 0.5835, 0.5231], ["O", 0.8341, 0.7567, 0.5667], ["O", 0.1477, 0.361, 0.254], ["O", 0.2919, 0.6403, 0.7668], ["O", 0.4836, 0.5502, 0.0522], ["O", 0.1691, 0.5698, 0.0027], ["Al", 0.7068, 0.3596, 0.818], ["Al", 0.5727, 0.5424, 0.8409], ["O", 0.121, 0.0298, 0.6585], ["O", 0.7007, 0.826, 0.9654], ["Ca", 0.8563, 0.6295, 0.7543], ["O", 0.7137, 0.556, 0.1834], ["Al", 0.7197, 0.0437, 0.0621], ["O", 0.0286, 0.211, 0.7883], ["Al", 0.4757, 0.7232, 0.0044], ["Al", 0.3869, 0.0729, 0.7181], ["Al", 0.2436, 0.2832, 0.1411], ["Al", 0.5662, 0.1502, 0.8908], ["O", 0.673, 0.8311, 0.3982], ["O", 0.6184, 0.1, 0.5371], ["O", 0.5865, 0.3534, 0.5258], ["O", 0.5352, 0.7396, 0.1575], ["O", 0.9158, 0.8638, 0.7878], ["Al", 0.0524, 0.8474, 0.8604], ["Ca", 0.5133, 0.941, 0.4524], ["O", 0.8263, 0.7846, 0.1835], ["Al", 0.008, 0.4347, 0.2641], ["Al", 0.542, 0.4966, 0.5801], ["Ca", 0.7794, 0.3817, 0.0926]]}, "run_times": ["r²SCAN and HSE06 on the channel in our DFT code, 2 runs (3 to 12 atoms): 24 to 45 s each on 16 vCPUs (AMD EPYC, Intel Xeon).", "melt and quench of the film with PET-MAD, 16 runs (156 atoms): 1,001 to 3,223 s each on 4 vCPUs (AMD EPYC, Intel Xeon).", "relaxation of the sheet on the film with PET-MAD and D3, 16 runs (192 atoms): 408 to 915 s each on 4 vCPUs (AMD EPYC, Intel Xeon).", "r²SCAN+rVV10 relaxation of the stack in our DFT code, 16 runs (192 atoms): 63 to 142 s each on 16 vCPUs (AMD EPYC, Intel Xeon).", "melt, quench and vibrations of the glass with PET-MAD, on its energy's gradient, 6 runs (120 atoms): 3,834 to 4,713 s each on 4 vCPUs (AMD EPYC, Intel Xeon).", "r²SCAN relaxation of the glass in our DFT code, 6 runs (120 atoms): 92 to 249 s each on 16 vCPUs (AMD EPYC, Intel Xeon).", "levels of the glass in our DFT code, once with HSE06 and twice with dielectric-dependent PBE0, 6 runs (120 atoms): 157 to 395 s each on 16 vCPUs (AMD EPYC, Intel Xeon)."]}